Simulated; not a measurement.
{"formula": "SrAmVO4", "space_group": "I4mm", "property": "magnetic ordering temperature, exchange couplings and magnons", "method": {"name": "r²SCAN linear response, with a classical Monte Carlo", "program": "The DFT code and UppASD 6.0.2", "known_error": "For each of ten metals of 3d elements in our tests, it gave too high an ordering temperature, by a factor of up to two, and for SrFeO₃ by four."}, "notes": ["The spins are turned slightly, with all the electrons free to relax, and the energy is mapped on E = −Σ J e·e over pairs of unit vectors, so a positive J favours parallel spins.", "The response is on a k-mesh of 1,125 points, with 82 empty bands and a smearing of 0.1 eV.", "The response leaves out the U with which the crystal was relaxed.", "The Curie–Weiss temperature is much rougher than an ordering temperature, and can have the wrong sign where couplings compete.", "The remaining notes are on the crystal's structure and ground state.", "Nearly all the compounds of Am from which the hull is built are copies of like elements' compounds, so a missing competing phase is likelier than usual.", "A partly filled 5f shell has several states in r²SCAN, and a calculation can end in one that is up to 0.1 eV per atom above the lowest, with another gap and another ranking of the magnetic orders. In our tests against measurement, r²SCAN bound trivalent americium too weakly, by about 0.8 eV for each Am atom, and tetravalent by 0.4. So it can make americium divalent where it really isn't.", "The ground state's moments on americium are the spins alone, without the orbital moments that spin–orbit coupling brings. In trivalent americium, the usual kind, the orbital moment cancels the spin, so americium may really have no moment.", "r²SCAN puts the filled 5f levels of americium too high and the empty ones too low, which can close a gap, and then makes its magnetic order unreliable.", "r²SCAN+U can choose the wrong magnetic order, or give one to a crystal that really has none."], "caution": "Some of these results are doubtful; see the notes after them.", "structure": {"cell": {"a": 3.818, "c": 12.549}, "sites": [["Sr", "2a", 0, 0, 0], ["Am", "2a", 0, 0, 0.2901], ["V", "2a", 0, 0, 0.6433], ["O", "2a", 0, 0, 0.477], ["O", "2a", 0, 0, 0.8076], ["O", "4b", 0, 0.5, 0.1494]], "relaxed_in": "r²SCAN+U (U = 1 eV on V)", "starting_structure": "a calculated one, made by putting other elements into a structure from the Materials Project or the Crystallography Open Database, with its cell estimated from like compounds, by learned potentials and a fit to DFT's volumes"}, "values": {"curie_temperature_K": null}, "ground_state": {"method": "r²SCAN+U", "program": "dft", "energy_above_hull_meV_per_atom": 6, "magnetic_order": "ferromagnetic"}, "notes_on_the_results": {"notes": ["Because of the f moments of Am, none of the figures below is given as a value.", "An oxide or a halide without a gap is often a false metal, whose couplings can be far from the real crystal's.", "In this calculation it is a metal. Its spins are Am 6.41 and V 1.59 μB, with what they induce around them. Spin–orbit coupling is left out, and the functional describes the f moments of Am badly, so what follows may be far from the truth.", "The chief couplings in meV, each with the first atom's number of such neighbours: Am–V +5.7 (4 at 3.27 Å), +17.6 (1 at 4.43 Å), −1.4 (4 at 5.85 Å); Am–Am +0.8 (4 at 3.82 Å), +3.1 (4 at 5.40 Å); V–V +45.2 (4 at 3.82 Å), −2.0 (4 at 5.40 Å). They are chosen by strength, number and nearness, and the strongest left out is V–V −2.6 (4 at 7.64 Å).", "All of one atom's couplings add up to: Am +47.0, V +192 meV. The model fades them out between 7 and 14 Å, and each sum is of the faded ones, though the chief couplings are given whole.", "In the model this order is stable against every small turn, so no spiral, canting or other order lies lower.", "In a classical Monte Carlo (UppASD) it orders at 343 K, against 642 K in mean field. The Curie–Weiss temperature is +144 K.", "Magnons, by UppASD's linear spin-wave theory without anisotropy: their band is 490 meV wide, and the stiffness D of ħω = Dq² is 98 meV Å², the geometric mean of three principal values that run from 64 to 120. That is an exchange stiffness A of 3.4 pJ/m. The higher magnons would be broadened by the electrons' spin flips.", "The remaining notes are on the crystal's structure and ground state.", "The V ions lie on a symmetry axis and, by a rough count from the net moment, may have their d level partly filled. Uniform strains that split it led to no clearly lower state, but no run started from a Jahn–Teller distortion that alternates from ion to ion. So r²SCAN+U could have missed a gap that needs such a distortion, or an order of the orbitals or charges.", "The crystal comes out as a metal with its U, which suits insulators: a U favours moments, and an order of charges or orbitals that would open a gap can be missed."]}, "run_times": {"this_property": ["r²SCAN single point (7 atoms, 147 k-points, spin-polarised, light settings): 9 s on 4 vCPUs (AMD EPYC).", "r²SCAN single point with exchange couplings (7 atoms, 1,125 k-points, spin-polarised): 5.7 min on 16 vCPUs (AMD EPYC).", "UppASD, classical Heisenberg Monte Carlo temperature scan with the model's ground state and spin waves (2 spins and 248 couplings per cell, supercells of some thousands of spins): 15 s on 16 vCPUs (Intel Xeon).", "Together these used 96 vCPU-minutes."]}}